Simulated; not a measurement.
{"formula": "Ni3Zn2Al2", "space_group": "R-3m", "property": "electric field gradients and quadrupole couplings", "method": {"name": "r²SCAN", "program": "our DFT code", "known_error": "In our tests on 74 crystals, 83 quadrupole couplings of various elements lay typically 10% from the measured ones, and within 25% four times in five, though small ones can be far off."}, "notes": ["The gradients are for atoms at rest. Vzz is the tensor's principal value of largest size. A coupling is the size of eQVzz/h, for the isotope's tabulated quadrupole moment Q (Stone, IAEA, INDC(NDS)-0833, 2021). A site's number counts its element's sites in the structure's order."], "caution": "Some of these results are doubtful; see the notes after them.", "structure": {"cell": {"a": 4.007, "c": 19.272}, "sites": [["Ni", "3a", 0, 0, 0], ["Ni", "6c", 0, 0, 0.2588], ["Zn", "6c", 0, 0, 0.1312], ["Al", "6c", 0, 0, 0.3841]], "relaxed_in": "r²SCAN", "starting_structure": "a calculated one from the Alexandria database"}, "values": {"sites": {"Ni1": {"Vzz_1e21_V_per_m2": null}, "Ni2": {"Vzz_1e21_V_per_m2": -1.22, "asymmetry": 0.0, "isotope": "61Ni", "quadrupole_coupling_size_MHz": 4.79, "highest_NQR_line_MHz": 2.39}, "Zn": {"Vzz_1e21_V_per_m2": -4.31, "asymmetry": 0.0, "isotope": "67Zn", "quadrupole_coupling_size_MHz": 12.7, "highest_NQR_line_MHz": 3.82}, "Al": {"Vzz_1e21_V_per_m2": 2.48, "asymmetry": 0.0, "Vzz_axis": "along c (towards a neighbouring Ni)", "isotope": "27Al", "quadrupole_coupling_size_MHz": 8.79, "highest_NQR_line_MHz": 2.64}}}, "ground_state": {"method": "r²SCAN", "program": "our DFT code", "energy_above_hull_meV_per_atom": 58, "magnetic_order": "none"}, "notes_on_the_results": {"notes": ["In 10²¹ V/m², Vzz comes out as −0.15 (asymmetry 0.00) at Ni1. That isn't given as a value, since it changes much with the k-points.", "By Löwdin's projections, Al's p orbital along the axis of Vzz holds 0.83 electrons, and the two across it 0.94 each on average. These counts move charge from anions to cations, so they compare only between sites with like neighbours, and to about 0.03 electron. In our tests an imbalance of under 0.2 electron followed the gradient poorly.", "The gradient at Ni2 is less sure than the known error says. In our repeats of gradients over 0.3 × 10²¹ V/m² that passed our other checks, our DFT code's and VASP's sizes differed by over a quarter at 17 of 48 sites of Ni and 12 of 44 of Ir, against 4% of all others.", "At Ni2 and Zn, a coarser mesh of k-points may change the gradient by up to a quarter, or by 0.04 × 10²¹ V/m² where it is small."]}, "run_times": {"this_property": ["Our DFT code, r²SCAN single point with electric field gradients (7 atoms, 5,324 k-points): 18 s on 16 vCPUs (AMD EPYC).", "Our DFT code, r²SCAN single point with electric field gradients (7 atoms, 2,048 k-points): 25 s on 4 vCPUs (AMD EPYC).", "Our DFT code, r²SCAN single point (7 atoms, 1,323 k-points): 24 s on 4 vCPUs (AMD EPYC).", "Together these used 8.1 vCPU-minutes."]}}